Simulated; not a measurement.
{"material": "P-62m TaN(10-10) on Ccce AuSn₄(001)", "family": "joints between two conductors", "design": {"substrate": "AuSn4", "film": "TaN", "fit": 1}, "method": "One abrupt interface between two stoichiometric slabs in vacuum, at 0 K, with the film strained to the substrate. Indices are on the axes of each space group's standard setting. Each crystal was relaxed beforehand in r²SCAN+rVV10 in VASP. The learned potential PET-MAD ranked its faces and endings, and with D3 chose the arrangement, and but for magnetic metals and some other magnets set the film's thinning and inner displacements and each slab's far face, which DFT holds as they are. r²SCAN+rVV10 in our DFT code (PAW, 480 eV, dipole correction) relaxed up to 6 Å on each side of the interface, and the same atoms of each slab alone, for up to three pairs of endings. The values are those of the pair with the highest work of separation less the cost of its two cuts, which is the potential's less what the bare slabs gain in DFT.", "check_against_measurements": {"summary": "The works were compared with published values for 30 pairs. The 6 pairs of solid elements, whose values rest on estimated surface energies, were 0.27 J/m² off (root mean square), but the 24 of a metal on a carbide, nitride or boride, mostly measured as liquid drops and then raised by 28% (the median by which the solid metals' calculated surface energies exceed their liquids' measured surface tensions), were 1.3 J/m² too high on average, and their differences hardly beat predicting none (1.15 against 1.26 J/m²). The work functions of 41 faces, nearly all of elements, were 0.31 eV off, and 0.11 eV too low on average. Works between other compounds, and the distance, are unchecked. About a fifth of the library was added after this comparison: most of its magnets, ordered alloys and semimetals, every crystal of over 24 atoms, and those with Pr, Nd or a noble gas.", "properties": {"work of separation": {"bar": "missed, with an error in a change of 1.18 J/m², against a bar of 0.45 and 1.44 for predicting no change", "least_change_taken_as_resolved": "1.45 J/m²"}, "contact potential": {"bar": "missed, with an error in a change of 0.41 eV, against a bar of 0.30 and 0.82 for predicting no change", "least_change_taken_as_resolved": "0.45 eV"}}}, "warnings": ["Nothing tests how far the two crystals would react in time, or whether this interface could be grown. Other faces, endings or oxygen contents can give very different values."], "caution": "Some of these results are doubtful; see the notes after them.", "substrate": {"formula": "AuSn4", "space_group": "Ccce", "lattice_lengths_A": [6.533, 11.803, 6.516], "face": "(001)", "cells_in_the_ending": 1, "outer_planes_before_relaxing": "Sn₂, Au at 1.1 Å, Sn₂ at 2.2 Å", "on_the_relaxed_bare_face": "each element's outermost atom lies at a depth of 0.0 Å for Sn and 1.4 Å for Au", "bare_work_function_eV": 4.3}, "film": {"formula": "TaN", "space_group": "P-62m", "lattice_lengths_A": [5.193, 5.193, 2.905], "face": "(10-10)", "cells_in_the_ending": 1, "outer_planes_before_relaxing": "TaN, TaN at 1.4 Å, TaN at 3.0 Å", "on_the_relaxed_bare_face": "each element's outermost atom lies at a depth of 0.0 Å for Ta and 0.1 Å for N", "note": "The lattice lengths are the unstrained crystal's, and the bare levels the strained film's.", "bare_work_function_eV": 4.72}, "fit": "8 cells of TaN(10-10) on 3 of AuSn₄(001), with [1-213] along [310], in 115.7 Å² and 204 atoms; the film is strained by −0.2% and −4.0% in the plane and +1.8% along its normal", "values": {"work_of_separation_J_per_m2": 2.36, "shortest_distance_across_A": 2.32, "contact_potential_eV": 0.42}, "standard_errors": {}, "definitions": {"work_of_separation_J_per_m2": "The energy to part the interface into two relaxed slabs, with the film still strained.", "shortest_distance_across_A": "The shortest distance between an atom of the substrate and one of the film.", "contact_potential_eV": "The film's work function less the substrate's, on the bare faces that join."}, "search": ["the learned potential PET-MAD, with D3's dispersion, relaxed 48 placings of 3 pairs of endings, and has a work of separation of 2.41 J/m² for this one", "AuSn₄ ends, before relaxing and in one cell of its face, in Sn₂, Au at 1.1 Å, Sn₂ at 2.2 Å", "TaN ends, before relaxing and in one cell of its face, in TaN, TaN at 1.4 Å, TaN at 3.0 Å"], "other_endings": ["in the same DFT with TaN ending in TaN, TaN at 1.6 Å, TaN at 2.9 Å, which ranks 0.07 J/m² behind: contact potential −0.45 eV and work of separation 2.32 J/m², with a bare work function of 3.85 eV for TaN and N–Sn nearest across (its joined cell's furthest atom, of Sn, moved 1.97 Å; less sure, for a rearranged joined cell)", "in the same DFT with TaN ending in TaN, TaN at 1.8 Å, which ranks 0.20 J/m² behind: contact potential +0.45 eV and work of separation 2.29 J/m², with a bare work function of 4.75 eV for TaN and N–Sn nearest across (its joined cell's furthest atom, of Sn, moved 3.00 Å; less sure, for a rearranged joined cell)"], "bonding": "shortest distance across 2.32 Å (N–Sn, the film's atom first); contacts within 1.17 times their covalent radii and 0.7 Å of both atoms' shortest: N–Sn 2.6 per nm² at 2.32–2.33 Å, Ta–Au 4.3 per nm² at 2.87–3.31 Å, Ta–Sn 12.1 per nm² at 2.91–3.14 Å", "structure": {"cell_A": [[9.799, 5.901, 0.0], [-9.799, 5.901, 0.0], [0.0, 0.0, 40.32]], "symbols": "Sn Sn Au Sn Sn Sn Sn Au Sn Sn Sn Sn Au Sn Sn Sn Sn Au Sn Sn Sn Sn Au Sn Sn Sn Sn Au Sn Sn Sn Sn Au Sn Sn Sn Sn Au Sn Sn Sn Sn Au Sn Sn Sn Sn Au Sn Sn Sn Sn Au Sn Sn Sn Sn Au Sn Sn Ta N Ta N N Ta Ta N Ta N N Ta Ta N Ta N N Ta Ta N Ta N N Ta Ta N Ta N N Ta Ta N Ta N N Ta Ta N Ta N N Ta Ta N Ta N N Ta Ta N Ta N N Ta Ta N Ta N N Ta Ta N Ta N N Ta Ta N Ta N N Ta Ta N Ta N N Ta Ta N Ta N N Ta Ta N Ta N N Ta Ta N Ta N N Ta Ta N Ta N N Ta Ta N Ta N N Ta Ta N Ta N N Ta Ta N Ta N N Ta Ta N Ta N N Ta Ta N Ta N N Ta Ta N Ta N N Ta Ta N Ta N N Ta", "substrate_atoms": 60, "positions_from_the_learned_potential_A": [[2.02, 7.29, 7.26], [1.27, 10.41, 7.27], [0.0, 5.91, 8.48], [-2.24, 7.46, 9.18], [-4.28, 4.35, 9.18], [1.18, 7.48, 10.44], [2.09, 10.23, 10.44], [-3.27, 5.9, 11.46], [-1.07, 7.45, 12.53], [-5.46, 4.36, 12.53], [2.2, 7.45, 13.62], [1.07, 10.26, 13.62], [-0.0, 5.87, 14.58], [-1.95, 7.74, 15.54], [-4.45, 4.44, 15.76], [3.35, 8.29, 16.14], [1.99, 9.91, 18.19], [-2.62, 7.15, 18.14], [0.18, 7.62, 18.51], [-4.16, 4.89, 18.69], [-4.52, 7.29, 7.26], [4.53, 4.51, 7.27], [-6.53, 5.91, 8.48], [1.02, 1.56, 9.18], [-1.02, 10.26, 9.18], [-5.36, 7.48, 10.44], [5.36, 4.33, 10.44], [-0.0, 0.0, 11.46], [2.2, 1.55, 12.53], [-2.2, 10.26, 12.53], [-4.33, 7.45, 13.62], [4.33, 4.36, 13.62], [-6.55, 5.99, 14.71], [1.07, 1.44, 15.83], [-1.08, 10.54, 15.71], [-5.16, 7.64, 16.84], [4.68, 4.37, 18.27], [9.71, 5.88, 17.96], [-6.59, 7.01, 19.29], [-1.87, 10.14, 19.24], [-1.25, 1.39, 7.26], [-2.0, 4.51, 7.27], [6.54, 5.91, 8.48], [4.29, 7.46, 9.18], [2.25, 4.35, 9.18], [-2.09, 1.58, 10.44], [-1.17, 4.33, 10.44], [3.27, 5.9, 11.46], [5.46, 7.45, 12.53], [1.07, 4.36, 12.53], [-1.07, 1.55, 13.62], [-2.2, 4.36, 13.62], [6.58, 5.85, 14.47], [5.65, 6.64, 16.81], [2.12, 4.27, 15.67], [-2.29, 2.44, 18.21], [-0.94, 5.01, 17.07], [1.67, 5.12, 18.22], [3.47, 7.13, 19.2], [0.65, 2.66, 19.17], [2.13, 5.35, 33.06], [1.24, 3.69, 32.92], [2.16, 8.32, 31.54], [2.59, 6.16, 31.3], [1.37, 3.97, 30.22], [0.91, 6.07, 29.96], [3.37, 7.57, 28.43], [2.41, 5.82, 28.45], [0.92, 6.09, 26.93], [1.39, 3.98, 26.64], [2.61, 6.2, 25.65], [-0.31, 3.87, 25.38], [2.16, 5.37, 23.86], [1.19, 3.61, 23.88], [2.14, 8.31, 22.33], [2.6, 6.2, 22.04], [1.37, 3.93, 21.09], [0.86, 6.02, 20.89], [-0.32, 6.82, 33.06], [-1.21, 5.16, 32.92], [-0.29, 9.8, 31.54], [0.14, 7.64, 31.3], [-1.08, 5.44, 30.22], [-1.54, 7.55, 29.96], [0.93, 9.04, 28.43], [-0.04, 7.29, 28.45], [-1.53, 7.56, 26.93], [-1.06, 5.46, 26.64], [0.16, 7.67, 25.66], [-2.75, 5.34, 25.38], [-0.29, 6.84, 23.86], [-1.27, 5.08, 23.87], [-0.29, 9.77, 22.33], [0.17, 7.67, 22.04], [-1.07, 5.44, 21.09], [-1.57, 7.49, 20.88], [-2.77, 2.4, 33.06], [6.14, 6.64, 32.92], [-2.74, 5.37, 31.54], [-2.31, 3.21, 31.3], [6.27, 6.92, 30.22], [-3.99, 3.12, 29.96], [-1.52, 4.62, 28.43], [-2.49, 2.87, 28.45], [-3.98, 3.14, 26.93], [6.29, 6.93, 26.64], [-2.29, 3.24, 25.66], [4.59, 6.82, 25.38], [-2.74, 2.41, 23.85], [6.08, 6.55, 23.87], [-2.74, 5.36, 22.32], [-2.28, 3.24, 22.02], [6.27, 6.92, 21.08], [-3.99, 3.06, 20.87], [-2.77, 8.3, 33.06], [-3.66, 6.64, 32.92], [7.06, 5.37, 31.54], [-2.31, 9.11, 31.3], [-3.52, 6.92, 30.22], [-3.99, 9.02, 29.96], [-1.52, 10.52, 28.43], [-2.49, 8.77, 28.45], [-3.98, 9.04, 26.93], [-3.51, 6.93, 26.64], [-2.29, 9.15, 25.66], [-5.2, 6.82, 25.38], [-2.74, 8.31, 23.86], [-3.71, 6.54, 23.88], [7.02, 5.35, 22.34], [-2.29, 9.15, 22.06], [-3.53, 6.95, 21.12], [-4.0, 8.95, 20.85], [-5.22, 3.87, 33.06], [3.69, 8.12, 32.92], [-5.19, 6.85, 31.54], [-4.76, 4.69, 31.3], [3.82, 8.39, 30.22], [-6.44, 4.6, 29.96], [-3.97, 6.09, 28.43], [-4.94, 4.34, 28.45], [-6.43, 4.61, 26.93], [3.84, 8.41, 26.64], [-4.74, 4.72, 25.65], [2.15, 8.3, 25.38], [-5.19, 3.88, 23.85], [3.64, 8.03, 23.86], [-5.19, 6.81, 22.35], [-4.72, 4.7, 22.03], [3.83, 8.4, 21.07], [-6.47, 4.58, 20.85], [4.58, 3.87, 33.06], [-6.11, 8.12, 32.92], [4.61, 6.85, 31.54], [5.04, 4.69, 31.3], [3.82, 2.49, 30.22], [3.36, 4.6, 29.96], [5.82, 6.09, 28.43], [4.86, 4.34, 28.45], [3.37, 4.61, 26.93], [3.84, 2.51, 26.64], [5.06, 4.72, 25.65], [2.15, 2.4, 25.38], [4.61, 3.89, 23.84], [-6.15, 8.03, 23.87], [4.6, 6.81, 22.33], [5.06, 4.69, 22.0], [3.8, 2.46, 21.02], [3.33, 4.57, 20.85], [-7.67, 5.35, 33.06], [1.24, 9.59, 32.92], [2.16, 2.42, 31.54], [-7.21, 6.16, 31.3], [1.37, 9.87, 30.22], [-8.89, 6.07, 29.96], [-6.42, 7.57, 28.43], [-7.39, 5.82, 28.45], [-8.88, 6.09, 26.93], [1.39, 9.88, 26.64], [-7.19, 6.2, 25.66], [-0.31, 9.77, 25.38], [-7.65, 5.36, 23.87], [1.18, 9.5, 23.87], [2.14, 2.39, 22.37], [-7.18, 6.19, 22.08], [1.37, 9.89, 21.07], [-8.89, 6.03, 20.88], [-0.32, 0.92, 33.06], [-1.21, 11.07, 32.92], [-0.29, 3.9, 31.54], [0.14, 1.74, 31.3], [8.72, 5.44, 30.22], [-1.54, 1.64, 29.96], [0.93, 3.14, 28.43], [-0.04, 1.39, 28.45], [-1.53, 1.66, 26.93], [8.74, 5.46, 26.64], [0.16, 1.77, 25.66], [7.04, 5.34, 25.38], [-0.3, 0.93, 23.87], [-1.27, 10.97, 23.86], [-0.31, 3.87, 22.35], [0.16, 1.75, 22.08], [8.7, 5.44, 21.08], [-1.57, 1.58, 20.89]], "relaxed_positions_A": [[2.02, 7.29, 7.26], [1.27, 10.41, 7.27], [0.0, 5.91, 8.48], [-2.24, 7.46, 9.18], [-4.28, 4.35, 9.18], [1.18, 7.48, 10.44], [2.09, 10.23, 10.44], [-3.27, 5.9, 11.46], [-1.07, 7.45, 12.53], [-5.46, 4.36, 12.53], [2.2, 7.45, 13.62], [1.07, 10.26, 13.62], [0.01, 5.87, 14.61], [-1.99, 7.76, 15.6], [-4.39, 4.62, 15.77], [3.56, 8.32, 16.04], [2.11, 9.92, 18.02], [-2.73, 7.33, 18.25], [0.29, 7.71, 18.64], [-4.26, 5.08, 18.78], [-4.52, 7.29, 7.26], [4.53, 4.51, 7.27], [-6.53, 5.91, 8.48], [1.02, 1.56, 9.18], [-1.02, 10.26, 9.18], [-5.36, 7.48, 10.44], [5.36, 4.33, 10.44], [-0.0, 0.0, 11.46], [2.2, 1.55, 12.53], [-2.2, 10.26, 12.53], [-4.33, 7.45, 13.62], [4.33, 4.36, 13.62], [-6.58, 5.97, 14.65], [1.08, 1.42, 15.85], [-1.05, 10.55, 15.73], [-5.29, 7.88, 16.77], [4.98, 4.48, 18.44], [9.76, 5.88, 18.0], [-6.62, 7.04, 19.27], [-1.76, 10.11, 19.27], [-1.25, 1.39, 7.26], [-2.0, 4.51, 7.27], [6.54, 5.91, 8.48], [4.29, 7.46, 9.18], [2.25, 4.35, 9.18], [-2.09, 1.58, 10.44], [-1.17, 4.33, 10.44], [3.27, 5.9, 11.46], [5.46, 7.45, 12.53], [1.07, 4.36, 12.53], [-1.07, 1.55, 13.62], [-2.2, 4.36, 13.62], [6.59, 5.85, 14.49], [5.85, 6.73, 16.87], [2.18, 4.24, 15.76], [-2.37, 2.78, 18.33], [-0.86, 5.25, 17.18], [1.73, 5.03, 18.35], [3.45, 7.15, 19.19], [0.59, 2.64, 19.14], [2.14, 5.32, 33.07], [1.25, 3.66, 32.93], [2.17, 8.3, 31.55], [2.6, 6.14, 31.31], [1.39, 3.94, 30.23], [0.93, 6.04, 29.97], [3.39, 7.54, 28.44], [2.42, 5.79, 28.46], [0.93, 6.06, 26.94], [1.4, 3.96, 26.65], [2.62, 6.18, 25.67], [-0.29, 3.84, 25.4], [2.16, 5.33, 23.87], [1.19, 3.57, 23.9], [2.16, 8.29, 22.37], [2.63, 6.19, 22.08], [1.4, 3.93, 21.17], [0.89, 6.01, 20.91], [-0.31, 6.8, 33.07], [-1.2, 5.14, 32.93], [-0.28, 9.77, 31.55], [0.15, 7.61, 31.31], [-1.06, 5.42, 30.23], [-1.52, 7.52, 29.97], [0.94, 9.02, 28.44], [-0.03, 7.27, 28.46], [-1.52, 7.54, 26.94], [-1.05, 5.43, 26.65], [0.17, 7.65, 25.67], [-2.74, 5.31, 25.4], [-0.29, 6.81, 23.87], [-1.26, 5.04, 23.89], [-0.28, 9.75, 22.38], [0.18, 7.67, 22.07], [-1.05, 5.45, 21.14], [-1.55, 7.5, 20.88], [-2.76, 2.37, 33.07], [6.15, 6.61, 32.93], [-2.73, 5.34, 31.55], [-2.3, 3.19, 31.31], [6.29, 6.89, 30.23], [-3.97, 3.09, 29.97], [-1.51, 4.59, 28.44], [-2.48, 2.84, 28.46], [-3.97, 3.11, 26.94], [6.3, 6.91, 26.65], [-2.28, 3.22, 25.67], [4.61, 6.79, 25.4], [-2.73, 2.39, 23.85], [6.09, 6.52, 23.89], [-2.74, 5.33, 22.37], [-2.26, 3.24, 22.04], [6.29, 6.91, 21.12], [-3.98, 3.05, 20.87], [-2.76, 8.27, 33.07], [-3.65, 6.61, 32.93], [7.07, 5.34, 31.55], [-2.3, 9.09, 31.31], [-3.51, 6.89, 30.23], [-3.97, 9.0, 29.97], [-1.51, 10.49, 28.44], [-2.48, 8.74, 28.46], [-3.97, 9.01, 26.94], [-3.5, 6.91, 26.65], [-2.28, 9.12, 25.67], [-5.19, 6.79, 25.4], [-2.74, 8.28, 23.87], [-3.7, 6.51, 23.9], [7.05, 5.32, 22.38], [-2.27, 9.14, 22.09], [-3.52, 6.93, 21.19], [-3.97, 8.95, 20.86], [-5.21, 3.84, 33.07], [3.7, 8.09, 32.93], [-5.18, 6.82, 31.55], [-4.75, 4.66, 31.31], [3.84, 8.37, 30.23], [-6.42, 4.57, 29.97], [-3.96, 6.07, 28.44], [-4.93, 4.31, 28.46], [-6.42, 4.59, 26.94], [3.85, 8.38, 26.65], [-4.73, 4.7, 25.67], [2.16, 8.27, 25.4], [-5.18, 3.86, 23.86], [3.65, 8.0, 23.88], [-5.18, 6.79, 22.39], [-4.72, 4.71, 22.05], [3.84, 8.39, 21.11], [-6.45, 4.58, 20.84], [4.59, 3.84, 33.07], [-6.1, 8.09, 32.93], [4.62, 6.82, 31.55], [5.05, 4.66, 31.31], [3.84, 2.47, 30.23], [3.37, 4.57, 29.97], [5.84, 6.07, 28.44], [4.87, 4.31, 28.46], [3.38, 4.59, 26.94], [3.85, 2.48, 26.65], [5.07, 4.7, 25.67], [2.16, 2.37, 25.4], [4.62, 3.86, 23.86], [-6.15, 7.99, 23.89], [4.61, 6.78, 22.37], [5.08, 4.69, 22.05], [3.82, 2.46, 21.06], [3.34, 4.56, 20.87], [-7.66, 5.32, 33.07], [1.25, 9.56, 32.93], [2.17, 2.39, 31.55], [-7.2, 6.14, 31.31], [1.39, 9.84, 30.23], [-8.87, 6.04, 29.97], [-6.41, 7.54, 28.44], [-7.38, 5.79, 28.46], [-8.87, 6.06, 26.94], [1.4, 9.86, 26.65], [-7.18, 6.18, 25.68], [-0.29, 9.74, 25.4], [-7.63, 5.33, 23.87], [1.2, 9.47, 23.9], [2.16, 2.37, 22.39], [-7.17, 6.19, 22.09], [1.39, 9.9, 21.14], [-8.88, 6.03, 20.86], [-0.31, 0.89, 33.07], [-1.2, 11.04, 32.93], [-0.28, 3.87, 31.55], [0.15, 1.71, 31.31], [8.74, 5.42, 30.23], [-1.52, 1.62, 29.97], [0.94, 3.12, 28.44], [-0.03, 1.36, 28.46], [-1.52, 1.64, 26.94], [8.75, 5.43, 26.65], [0.17, 1.75, 25.68], [7.06, 5.32, 25.4], [-0.29, 0.9, 23.87], [-1.26, 10.94, 23.89], [-0.3, 3.84, 22.38], [0.18, 1.74, 22.09], [8.72, 5.43, 21.13], [-1.54, 1.58, 20.87]], "largest_force_eV_per_A": 0.031}, "notes_on_the_results": {"warnings": ["The joined cell has rearranged, moving an atom of Sn in AuSn₄ by 2.8 Å, and another search could end elsewhere.", "In the joined cell, through much of the slab of AuSn₄, some distances between neighbours have changed by about 0.4 Å beyond any strain, so it may no longer have the structure that is named."]}, "run_times": ["structure search with the learned potential PET-MAD and D3 (204 atoms): 637 s on 16 vCPUs (AMD EPYC).", "r²SCAN+rVV10 relaxation of a slab in our DFT code, 7 runs (60 to 204 atoms): 74 to 2,030 s each on 16 vCPUs (AMD EPYC).", "r²SCAN+rVV10 single point of a slab in our DFT code, 3 runs (204 atoms): 285 to 387 s each on 60 vCPUs (AMD EPYC).", "r²SCAN+rVV10 single point of a slab in our DFT code, 4 runs (60 to 144 atoms): 138 to 291 s each on 16 vCPUs (AMD EPYC, Intel Xeon)."]}